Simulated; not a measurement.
{"formula": "Rh2MnGe", "space_group": "P4/mmm", "property": "plasma frequency and Fermi velocity", "method": {"name": "r²SCAN", "program": "The DFT code and BoltzTraP2 26.3.1", "known_error": "In our tests on 28 metals, its plasma frequencies missed the measured ones by 13% in the median and were mostly too high, most of all in the magnets Fe and FeSn, at 1.7 and 2.6 times the measured."}, "notes": ["BoltzTraP2 interpolated the bands from 2094 irreducible k-points. The sums over the Fermi surface are at 300 K, without spin–orbit coupling. The plasma frequency is Drude's, unscreened. All electrons are taken to have one mean free path λ, which isn't calculated. Correlations that make electrons heavier are left out.", "These are the figures of the magnetic order that is given, and can change much with that order.", "The remaining notes are on the crystal's structure and ground state.", "r²SCAN can give a metal moments that are too large, or that the real one lacks, and can choose the wrong order."], "structure": {"cell": {"a": 4.159, "c": 3.21}, "sites": [["Rh", "2e", 0, 0.5, 0.5], ["Mn", "1a", 0, 0, 0], ["Ge", "1c", 0.5, 0.5, 0]], "relaxed_in": "r²SCAN", "starting_structure": "a calculated one from the Open Quantum Materials Database"}, "values": {"plasma_frequency_eV": 3.34, "rms_fermi_velocity_1e5_m_per_s": 4.2, "resistivity_times_mean_free_path_1e-16_ohm_m2": 20.0, "lowest_plasma_frequency_eV": 2.61, "highest_plasma_frequency_eV": 4.45, "resistivity_times_mean_free_path_along_best_axis_1e-16_ohm_m2": 11.7, "resistivity_times_mean_free_path_along_worst_axis_1e-16_ohm_m2": 31.0, "spin_polarisation_of_current_percent": 33}, "ground_state": {"method": "r²SCAN", "program": "dft", "energy_above_hull_meV_per_atom": 62, "magnetic_order": "ferromagnetic"}, "notes_on_the_results": {"notes": ["The plasma frequency is 2.61 eV in the ab plane and 4.45 along c, with a root mean square of 3.34.", "The resistivity times λ is 31.0 × 10⁻¹⁶ Ω m² in the ab plane and 11.7 along c, with a harmonic mean of 20.0.", "The mean plasma frequency is 2.72 eV for the majority spin and 1.93 eV for the minority spin, which add in squares. In these sums the two spins have 0.22 and 0.11 states per eV and atom, with root-mean-square velocities of 4.18 and 4.23 × 10⁵ m/s. With one relaxation time, the current's spin polarisation is 33%, in favour of the majority spin.", "The remaining notes are on the crystal's structure and ground state.", "The crystal lies 62 meV per atom above another structure of this formula, one from the Materials Project in space group Fm-3m."]}, "run_times": {"this_property": ["r²SCAN single point with band energies (4 atoms, 3,584 k-points, bands at 135 k-points, spin-polarised): 41 s on 4 vCPUs (Intel Xeon).", "r²SCAN single point with band energies, 8 runs (4 atoms, 3,584 k-points, spin-polarised): from 7 s (bands at 315 k-points) to 18 s (bands at 810 k-points) on 16 vCPUs, summing to 1.9 min.", "BoltzTraP2, band interpolation and Boltzmann transport, 4 runs (4 atoms, 9 bands): from 8 s (135 irreducible k-points) to 42 s (2,094 irreducible k-points) on 4 vCPUs (AMD EPYC), summing to 77 s.", "Together these used 38 vCPU-minutes."]}}